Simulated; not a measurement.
{"fragment": "OH", "formula": "HO", "face": "ZrSi₂(021)", "about": "Part of a network of reactions for the thermal atomic layer deposition of ZrSi2 on itself. The slab was cut from the crystal at rev-vdW-DF2's lattice (a = 3.698, b = 14.789, c = 3.674 Å), and is 8.9 Å thick, with its lowest 56% of atoms held and Si outermost. In rev-vdW-DF2 it had the lowest surface energy, by only 2.8%, of 36 endings of 9 low-index faces that aren't polar, each in its smallest cell, at chemical potentials midway between those of the film's equilibria with its two neighbouring solids. In rev-vdW-DF2's tests of this slab with Cl, CO and an adatom, a finer k-mesh than the energies' moved an energy of adsorption by up to 0.02 eV (1.3%), a wider cell (where the site was the same) by 0.03 eV (2.3%), and more held layers by 0.10 eV (7.1%), where the percentages are of those energies' mean size. By rev-vdW-DF2's static energies this ending would take up more Si even at the film's Si-poor limit, so a lone fragment here binds to a face that would probably be partly covered.", "method": "Plane-wave PAW DFT. rev-vdW-DF2 made the structures and vibrations, from starts that learned potentials proposed, and r²SCAN+rVV10, optB88-vdW and RPBE are single points on those structures. optB88-vdW is close kin to rev-vdW-DF2, so their agreement shows little, and RPBE has no dispersion, so it binds large fragments too weakly. A star marks what is adsorbed. Each fragment is alone in its cell on a clean face, where a film that grows is crowded and rough. Energies are electronic, with no zero-point energy unless they say so. The slab is Zr18Si36, with its lowest 30 atoms held, in a cell of 0.92 nm² by 22.5 Å, with a dipole correction. Its k-mesh is 2×2 shifted for structures and 3×3 for energies, which are extrapolated from a Gaussian smearing of 0.2 eV. Each energy had a search for lower electronic states. rev-vdW-DF2's also tested for a magnet, and the other methods have spin only where it found one. Free molecules and solids were relaxed in rev-vdW-DF2 too, in cells and meshes of their own, and each method has one cutoff for them and the slab. Atoms count as bonded within 1.22 times the sum of their covalent radii plus 0.1 Å, and hollows of different stacking aren't told apart. Wavenumbers are with the slab held still, so by the reduced mass the stretch of a bond to one of its atoms is too low, by up to about half where that atom is much the lighter.", "search": "The learned potential PET-MAD relaxed 32 starts, which were made by docking it at random sites. It then tried 16 changes to the lowest. Another learned potential relaxed 48 more starts. DFT relaxed 2 of the proposed structures.", "known_errors": ["Against 9 binding energies of H, O and small molecules on Ru, Rh and Ir, derived from measurements, the mean absolute error was 0.33 eV (29% of the mean size) in rev-vdW-DF2, 0.49 (43%) in r²SCAN+rVV10, 0.33 (29%) in optB88-vdW and 0.29 (25%) in RPBE. In rev-vdW-DF2, all of them were too strong. RPBE's error is mostly that of NH₃ and two alkanes, which it binds too weakly or not at all. In rev-vdW-DF2, 7 differences between them of over 0.2 eV (0.61 on average) were 25% off, and 100% had the right sign. So rev-vdW-DF2 missed our pass mark (0.2 eV and 25%, with differences under 50% off and 85% right in sign). Trends between faces are barely tested. No measured case had a halogen, a precursor or a large ligand, or was on Mo or a compound.", "A random 75 early fragments were searched again, about three times as hard and from another seed. In rev-vdW-DF2 that found a state over 0.1 eV lower (3% of a mean formation energy) in 6 of them, by at most 0.8 eV. The larger ones among them had had about 50 to 65 starts on PET-MAD, where later ones have 112."], "formation_energy_eV": {"reaction": "H2O(g) → OH* + 0.5 H2(g)", "rev-vdW-DF2": -1.46, "r²SCAN+rVV10": -1.59, "optB88-vdW": -1.5, "RPBE": -1.03, "range": "0.56 eV, 40% of their mean size (0.13 eV without RPBE)", "signs": "agree"}, "in_rev-vdW-DF2": {"bonded": "O to 1 Si and 1 Zr", "bonds_to_the_slab_Å": {"O1–Si(s)": [1.77], "O1–Zr(s)": [2.31]}, "own_bonds_Å": {"O1–H2": 0.98}, "bader_charge_e": -0.8, "bader_charges_e": {"O1": -1.38, "H2": 0.58}, "work_function_eV": {"clean": 4.95, "with_it": 4.62}, "d_band_centre_of_the_bonded_atoms_when_clean_eV": 1.31, "largest_move_of_a_slab_atom_Å": 0.26, "wavenumbers_cm-1": "160 264 455 525 829 3599", "poses_and_their_eV_above_it_on_the_structures_mesh": [["O to 1 Si and 1 Zr", 0.0], ["O to 1 Si and 2 Zr", 0.34]], "structure_Å": "O1 0.00 0.00 0.67; H2 0.45 0.63 1.26; Zr(s) -1.30 0.85 -1.05; Si(s) 1.01 -0.69 -0.61"}, "run_times": ["a search for a fragment's poses with the learned potential PET-MAD (56 atoms): 85 s on 16 vCPUs (AMD EPYC).", "relaxations with a learned potential, and not DFT (56 atoms): 3 s on one shared H100.", "rev-vdW-DF2 relaxation of a slab, 3 runs (54 to 56 atoms): 18 to 49 s each on 16 vCPUs (AMD EPYC, Intel Xeon).", "rev-vdW-DF2 single point on a slab, with a search for lower electronic states, 3 runs (54 to 56 atoms): 11 to 236 s each on 16 vCPUs (AMD EPYC, Intel Xeon).", "r²SCAN+rVV10 single point on a slab, with a search for lower electronic states, 2 runs (54 to 56 atoms): 40 to 99 s each on 16 vCPUs (AMD EPYC, Intel Xeon).", "optB88-vdW single point on a slab, with a search for lower electronic states, 2 runs (54 to 56 atoms): 40 to 50 s each on 16 vCPUs (Intel Xeon).", "RPBE single point on a slab, with a search for lower electronic states, 2 runs (54 to 56 atoms): 12 to 17 s each on 16 vCPUs (AMD EPYC, Intel Xeon).", "rev-vdW-DF2 force constants of an adsorbate by finite differences in the DFT code (56 atoms): 74 s on 16 vCPUs (AMD EPYC)."]}